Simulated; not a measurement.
{"formula": "SrZn2O3", "space_group": "Immm", "property": "electronic permittivity and Born charges", "method": {"name": "HSE06 perturbation theory, with the ions held, on the structure from r²SCAN", "program": "dft", "known_error": "In our tests of HSE06 on 19 crystals without moments, the electronic permittivity was typically 2% from the measured one, and at worst 35% too low."}, "notes": ["The indices and the reflectance, at normal incidence, hold well below the gap and above the vibrations, and the polarisability is by Clausius and Mossotti's relation. A single permittivity is a mean over directions, and the single index and the reflectance follow from the mean electronic permittivity. The principal indices are listed lowest first, and the birefringence is their spread.", "Tensors have x along a and y in the plane of a and b, and a Born tensor is that of the atom at its site's listed position, with a row for each direction of the field. An element's sites are numbered in the structure's order.", "The structure's stability wasn't tested in HSE06.", "The remaining notes are on the crystal's structure and ground state.", "The gap of an oxide of Zn, Cd, In or tetravalent Sn in r²SCAN is often half the real one."], "caution": "Some of these results are doubtful; see the notes after them.", "structure": {"cell": {"a": 3.322, "b": 4.261, "c": 10.433}, "sites": [["Sr", "2a", 0, 0, 0], ["Zn", "4i", 0, 0, 0.3119], ["O", "2c", 0.5, 0.5, 0], ["O", "4j", 0.5, 0, 0.1986]], "relaxed_in": "r²SCAN", "starting_structure": "a calculated one from the Open Quantum Materials Database"}, "values": {"electronic_permittivity": 3.86, "refractive_index": 1.97, "principal_refractive_indices": [1.945, 1.973, 1.979], "birefringence": 0.034, "reflectance_below_the_gap": 0.106, "electronic_polarisability_Å3_per_formula_unit": 8.61, "electronic_permittivity_tensor": [[3.78, 0, 0], [0, 3.89, 0], [0, 0, 3.92]], "born_charges_e": [{"site": "Sr", "mean": 2.59, "tensor": [[2.67, 0, 0], [0, 2.46, 0], [0, 0, 2.64]]}, {"site": "Zn", "mean": 2.15, "tensor": [[1.95, 0, 0], [0, 2.38, 0], [0, 0, 2.13]]}, {"site": "O1", "mean": -2.25, "tensor": [[-1.79, 0, 0], [0, -2.21, 0], [0, 0, -2.75]]}, {"site": "O2", "mean": -2.33, "tensor": [[-2.39, 0, 0], [0, -2.51, 0], [0, 0, -2.08]]}]}, "ground_state": {"method": "r²SCAN", "program": "dft", "energy_above_hull_meV_per_atom": 33, "magnetic_order": "none"}, "notes_on_the_results": {"notes": ["Those differ slightly, which adds to the error of any difference between the runs, and can by itself fail a check.", "The field's first k-mesh was too coarse, so HSE06's response is from a finer one.", "The remaining notes are on the crystal's structure and ground state.", "The crystal's relaxation began in space group Pmmn with 12 atoms in the primitive cell, and ended within 0.03 Å of the higher symmetry of space group Immm."]}, "run_times": {"this_property": ["HSE06 single point (6 atoms, 64 k-points): 11 s on 16 vCPUs (Intel Xeon).", "HSE06 DFPT permittivity and Born charges with their ground state (6 atoms, 64 k-points): 3.6 min on 16 vCPUs (Intel Xeon).", "HSE06 DFPT permittivity and Born charges with their ground state (6 atoms, 243 k-points, further k-points of its own for the field's response): 49 s on 16 vCPUs (Intel Xeon).", "Together these used 74 vCPU-minutes."]}}